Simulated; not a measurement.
{"formula": "Ru", "space_group": "Fm-3m", "property": "relaxed structure and formation energy", "method": {"name": "r²SCAN", "program": "dft", "known_error": "On elements in our tests, it missed measured volumes by 1.5% on average. Its competing phases and elements may have used any of our builds. Put on one zero, their energies agreed within 0.13 meV per atom in nine of ten, but about one magnetic run in fifty ended in another state."}, "notes": ["A learned potential took the relaxation's first steps, and DFT finished it. No distortion of lower symmetry was looked for, except any that an order of spins or orbitals brings, so the crystal may be unstable against one.", "The hull is built from a list of measured and predicted phases of these elements, in the same method. Most of those were relaxed by a learned potential and then loosely by DFT, which in a few left the potential's cell as it was.", "In our tests the cohesive energies of 22 transition metals missed by 0.4 eV per atom on average, and a compound carries its elements' errors in proportion.", "The states at the Fermi level are averaged over about 0.1 eV.", "The formation energy is relative to hcp Ru.", "A real form can lie above another if it is made at high pressure or temperature. DFT can also misrank two forms, as r²SCAN puts rutile above anatase, and hcp Co above bcc."], "structure": {"cell": {"a": 3.785}, "sites": [["Ru", "4a", 0, 0, 0]], "relaxed_in": "r²SCAN", "before_relaxation": {"source": "a calculated one from the Alexandria database", "space_group": "Fm-3m", "cell": {"a": 3.823}, "sites": [["Ru", "4a", 0, 0, 0]]}}, "values": {"formation_energy_eV_per_atom": 0.124, "energy_above_hull_meV_per_atom": 124, "cohesive_energy_eV_per_atom": 6.17, "band_gap_eV": 0.0, "states_at_fermi_level_per_eV_per_atom": 1.05, "unenhanced_sommerfeld_coefficient_mJ_per_K2_per_mol_of_atoms": 2.48, "density_g_per_cm3": 12.38, "volume_Å3_per_atom": 13.56, "magnetic_order": "none", "dimensions_of_bonding": 3, "is_polar": false, "nearest_neighbours_Å": {"Ru–Ru": 2.68}, "neighbours": {"Ru": "12 Ru at 2.68 Å [cuboctahedron]"}}, "measured": ["Measured on Ru (P63/mmc): Sommerfeld coefficient 2.95 mJ/(K²·mol of atoms).", "Measured on Ru (A3, P63/mmc): Sommerfeld coefficient 2.8 mJ/(K²·mol of atoms).", "Measured on Ru (phase not stated): band gap 0 eV (a metal, no gap).", "Measured on Ru (hexagonal, P63/mmc): band gap 0 eV (a metal, no gap).", "Measured on Ru (P63/mmc): cohesive energy 6.68 eV per atom (heat of sublimation at 298 K).", "Measured on Ru (P63/mmc): cohesive energy 650.6 kJ/mol (sublimation enthalpy at 298 K).", "Measured on Ru (P63/mmc): cohesive energy 6.68 eV per atom (heat of sublimation).", "Measured on Ru (hcp, P63/mmc): density 12.4 g/cm³ (293 K).", "Measured on Ru (hexagonal, P63/mmc): density 12.3 g/cm³ (298 K).", "Measured on Ru (hcp, P63/mmc): density 12.1 g/cm³.", "Measured on Ru (P63/mmc): volume 13.55 Å³/atom (diffraction).", "Measured on Ru (P63/mmc): volume 13.57 Å³/atom (diffraction)."], "notes_on_the_results": {"notes": ["Another structure of this formula, a measured one (COD 9017842) in space group P6_3/mmc, lies 122 meV per atom below the crystal. That structure has a formation energy of 0.001 eV per atom and 13.5 Å³ per atom, and is listed with 2 atoms in its primitive cell. On its own mesh of k-points, that structure's gap is zero in r²SCAN.", "The relaxed crystal is itself among the listed phases, one from the Materials Project, and the Materials Project or the COD lists a sample in its space group.", "No lower state came from starting with parallel spins."]}, "run_times": {"relaxation_and_ground_state": ["The learned potential PET-MAD, first guess at the structure, which DFT may not use (1 atom): 10 s on 4 vCPUs (AMD EPYC).", "r²SCAN single point, 3 runs (1 atom): from 4 s (16×16×16 k-mesh, light settings) to 6 s (16×16×16 k-mesh, spin-polarised, light settings) on 4 vCPUs (AMD EPYC), summing to 15 s.", "r²SCAN relaxation, 2 runs (1 atom): 7 s (19×19×19 k-mesh, 5 steps) and 9 s (25×25×25 k-mesh, 4 steps) on 4 vCPUs (AMD EPYC).", "r²SCAN single point with band energies (1 atom, 15×15×15 k-mesh, bands at 413 k-points): 4 s on 4 vCPUs (AMD EPYC).", "Together these used 3.0 vCPU-minutes."]}}